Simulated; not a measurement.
{"material": "amorphous SiO₂/largely crystalline HfO₂ with an oxide layer of 75% W and 25% Lu", "family": "dipole layers between amorphous silica and largely crystalline hafnia", "design": {"dopant": "Lu", "codopant": "W", "share": 75}, "added_cations_1e14_per_cm2": {"Lu": 1.81, "W": 5.44}, "method": "Learned potentials made this structure. NEP89 quenched the two films, and PET-MAD relaxed them, and then, with every mass set to 25 u, melted the middle of the stack at 5000 K, held it at 3200 K for 4.5 ps, cooled it to 1400 K in 9 ps and then to 100 K, and relaxed it. r²SCAN at 500 eV (PAW, Γ point, dipole correction) then relaxed it for up to 12 steps, towards 0.12 eV/Å. Atoms tagged 0 stayed where the potentials put them, and those tagged 2 moved as one body. The undoped stacks' and crystalline oxides' values were calculated beforehand in the DFT code, with the same PAW files. A threshold shift is the vacuum step of a blank, which is the same stack with a layer of HfO₂, less this stack's.", "check_against_measurements": "This method missed its check: for six elements, differences between mean shifts were 0.32 V off, where 0.25 was allowed and predicting no change gives 0.44. That supports a large change's direction, and not its size. The other quantities are unchecked. No measured shift was compared for Lu. No measured shift was compared for W.", "limits": "There is no silicon channel, gate metal or fixed charge, and the layer was put at the interface by hand. The potentials have no explicit long-range electrostatics. PET-MAD's energies favour large dipoles more than r²SCAN's do, so it probably exaggerates differences between layers. The slab's free faces can set its gap. The melt's height is fixed by an assumed volume for each oxide, which the added thickness mostly repeats.", "note": "This is one small glass. Its step scatters from glass to glass by 0.6 to 1.2 V, depending on the layer, so only the mean of many is a prediction. A state's shares are as the DFT code divides it among the atoms, and another division would give other shares.", "zero_of_the_shifts": "The blank only adds HfO₂ to HfO₂, which should shift nothing, yet its vacuum step lies 0.26 ± 0.05 V from that of the stack with no layer, for an unknown cause. So the zero of these shifts is unsure by about that much, and those from the blank were mostly more negative than the measured ones. This layer's mean shift is negative from the blank and positive from the stack with no layer, so the calculation doesn't show which way it moves a threshold.", "threshold_shift_of_all_cells_V": {"mean": -0.038, "standard_error": 0.074, "cells": 126, "mean_from_the_stack_with_no_layer": 0.243}, "r2SCAN": {"vacuum_step_hafnia_less_silica_eV": -0.738, "slab_gap_eV": 2.362, "highest_filled_state_shares": {"O": 0.96, "Si": 0.0, "Hf": 0.04, "W": 0.0, "Lu": 0.0}, "lowest_empty_state_shares": {"O": 0.38, "Si": 0.0, "Hf": 0.06, "W": 0.56, "Lu": 0.0}, "threshold_shift_V": -0.762, "largest_force_left_eV_per_angstrom": 0.114, "dopants": {"Lu": {"effective_coordination_number": 5.59, "oxygen_bond_angstrom": 2.2, "share_of_its_oxygens_on_Si": 0.58, "share_of_its_oxygens_on_Hf": 0.25}, "W": {"effective_coordination_number": 4.42, "oxygen_bond_angstrom": 1.827, "share_of_its_oxygens_on_Si": 0.19, "share_of_its_oxygens_on_Hf": 0.48}}, "Si_O_Si_bridges": 42, "oxygens_on_one_Si": 13, "O_O_bonds": 0}, "structure_from_the_learned_potentials": {"cell_angstrom": [10.5, 10.5, 30.0], "elements": "O Si O O O O Si O O O Si O O O Si O O Si O Si O Si O O O Si O Si Si O Si Si O O O O Si O O O O O Si O O O O O Si Si Si Si O O O O O O O O Si O O Si Si Si O O Si O Si O O Hf O Hf Hf Hf Hf O Hf O Hf Hf O O Hf O Hf O Hf O Hf O O Hf O O O Hf O Hf O O O O O O O O O O Hf O O O O O O O O O O O Hf Hf Hf O Hf O O Hf O O O O Hf O Hf O Hf O O O O W Lu Lu O O O O W O O O W O O O O O W W O O O O O W O O O", "tags": "01010000100110100100010101110100001000111101111011010101101111101001001111221122122112121211222211111221222112212122211112221221111212111222212111111111111111111111111111111", "positions_angstrom": [[2.121, 7.28, 5.019], [6.864, 9.364, 9.373], [10.264, 1.556, 7.754], [4.809, 8.618, 14.282], [2.691, 8.242, 7.508], [8.355, 8.876, 6.573], [4.831, 10.38, 5.902], [0.05, 10.174, 5.793], [5.917, 1.437, 11.024], [6.27, 8.581, 8.141], [0.687, 0.964, 6.53], [2.206, 9.926, 13.995], [1.503, 2.414, 9.582], [10.127, 7.461, 5.39], [2.443, 7.06, 10.838], [0.096, 8.623, 7.806], [5.405, 4.219, 6.168], [5.1, 5.831, 9.992], [1.073, 3.748, 7.358], [0.381, 2.865, 8.513], [3.674, 9.359, 5.324], [9.324, 3.675, 10.849], [3.021, 3.514, 5.495], [8.188, 8.574, 9.838], [0.8, 4.905, 5.035], [2.727, 3.042, 14.705], [6.847, 5.602, 13.167], [2.972, 9.681, 17.815], [0.868, 6.426, 5.602], [4.589, 4.587, 10.989], [1.425, 3.586, 5.783], [3.498, 0.993, 8.125], [4.831, 1.484, 5.428], [4.603, 10.494, 7.495], [7.377, 0.426, 9.228], [6.742, 6.724, 6.411], [9.913, 8.779, 6.343], [4.023, 2.496, 7.727], [3.644, 0.675, 9.723], [3.817, 1.796, 14.602], [8.099, 10.379, 11.68], [8.725, 5.063, 11.37], [6.857, 8.356, 6.655], [3.916, 6.947, 10.14], [3.549, 4.122, 13.687], [9.767, 3.747, 9.284], [6.523, 6.289, 10.598], [1.055, 6.288, 7.221], [3.344, 4.775, 12.116], [7.572, 6.134, 11.846], [1.317, 7.613, 8.111], [8.732, 8.876, 11.336], [0.813, 2.128, 5.38], [2.071, 5.601, 11.503], [2.126, 0.716, 7.272], [4.183, 0.304, 12.335], [2.232, 8.336, 18.426], [6.137, 9.443, 5.659], [8.252, 2.46, 10.924], [1.369, 7.273, 9.658], [4.742, 0.208, 10.849], [0.138, 3.185, 11.685], [1.326, 2.431, 14.297], [5.452, 5.758, 6.782], [7.508, 1.074, 10.725], [3.242, 7.932, 5.99], [4.287, 6.706, 6.175], [5.607, 9.415, 10.428], [4.372, 2.923, 6.184], [5.309, 5.519, 8.388], [1.481, 2.434, 11.201], [6.565, 3.014, 13.712], [4.355, 4.896, 21.365], [2.54, 3.081, 18.003], [2.589, 3.413, 22.96], [4.339, 4.827, 23.446], [6.404, 3.227, 18.312], [9.378, 3.844, 20.675], [4.339, 10.074, 23.46], [6.093, 5.939, 23.166], [6.018, 5.753, 20.75], [9.588, 3.409, 22.964], [0.839, 4.824, 23.446], [2.758, 8.741, 20.737], [2.956, 6.864, 15.396], [2.589, 0.687, 23.164], [9.709, 10.376, 20.559], [4.338, 8.7, 24.931], [6.162, 9.061, 20.649], [7.835, 3.452, 24.919], [4.067, 10.315, 15.166], [4.426, 2.287, 18.1], [9.59, 2.158, 24.548], [2.588, 8.661, 22.976], [4.336, 3.455, 24.917], [0.84, 10.073, 23.46], [6.293, 5.171, 18.941], [2.025, 6.852, 20.564], [5.678, 10.458, 19.241], [6.511, 10.101, 17.318], [0.198, 6.794, 16.966], [7.841, 4.825, 23.45], [0.839, 6.259, 24.977], [7.9, 10.001, 21.291], [4.34, 1.016, 24.976], [6.086, 3.415, 22.962], [6.087, 8.662, 22.976], [0.655, 4.51, 21.337], [7.468, 7.214, 20.779], [0.84, 1.015, 24.978], [0.842, 3.453, 24.917], [0.066, 9.28, 16.106], [2.589, 7.406, 24.555], [0.659, 2.414, 18.108], [7.845, 6.259, 24.98], [9.589, 0.682, 23.168], [6.091, 0.687, 23.166], [4.045, 6.265, 12.78], [8.244, 6.768, 17.448], [9.502, 1.697, 16.241], [1.021, 9.808, 21.223], [9.59, 5.937, 23.162], [9.587, 8.658, 22.975], [4.339, 6.26, 24.975], [4.446, 1.394, 20.032], [7.838, 10.072, 23.462], [6.09, 2.163, 24.547], [2.134, 4.956, 18.732], [2.509, 4.686, 20.763], [7.733, 4.675, 21.333], [2.865, 2.815, 20.087], [2.59, 2.163, 24.546], [4.35, 10.085, 21.346], [2.588, 5.939, 23.161], [9.905, 8.253, 19.383], [4.786, 7.57, 20.519], [1.013, 6.696, 18.715], [7.84, 1.014, 24.981], [9.591, 7.405, 24.555], [0.839, 8.7, 24.931], [6.091, 7.408, 24.557], [7.219, 8.636, 18.841], [7.834, 8.699, 24.933], [5.959, 2.586, 20.16], [10.285, 10.242, 13.489], [4.378, 6.887, 14.451], [0.646, 0.652, 15.258], [4.831, 2.319, 12.773], [10.347, 8.94, 11.372], [5.843, 0.388, 15.637], [1.469, 0.83, 11.59], [9.649, 0.112, 18.545], [9.413, 7.941, 16.109], [7.901, 9.039, 16.327], [9.645, 1.85, 20.42], [9.364, 7.35, 14.521], [8.456, 7.199, 19.159], [4.413, 9.33, 17.092], [2.431, 0.171, 16.607], [8.545, 4.533, 15.106], [2.721, 3.702, 16.161], [2.282, 8.337, 11.843], [6.883, 4.443, 14.774], [1.174, 9.783, 12.481], [2.848, 3.09, 11.727], [7.431, 1.386, 17.84], [6.26, 3.709, 16.343], [9.673, 5.735, 19.533], [8.573, 3.423, 18.68], [9.374, 1.825, 17.985], [5.658, 5.975, 15.346], [8.18, 7.61, 12.165], [2.989, 10.455, 19.243]]}, "structure_after_r2SCAN": {"cell_angstrom": [10.5, 10.5, 30.0], "elements": "O Si O O O O Si O O O Si O O O Si O O Si O Si O Si O O O Si O Si Si O Si Si O O O O Si O O O O O Si O O O O O Si Si Si Si O O O O O O O O Si O O Si Si Si O O Si O Si O O Hf O Hf Hf Hf Hf O Hf O Hf Hf O O Hf O Hf O Hf O Hf O O Hf O O O Hf O Hf O O O O O O O O O O Hf O O O O O O O O O O O Hf Hf Hf O Hf O O Hf O O O O Hf O Hf O Hf O O O O W Lu Lu O O O O W O O O W O O O O O W W O O O O O W O O O", "tags": "01010000100110100100010101110100001000111101111011010101101111101001001111221122122112121211222211111221222112212122211112221221111212111222212111111111111111111111111111111", "positions_angstrom": [[2.121, 7.28, 5.019], [6.863, 9.373, 9.377], [10.264, 1.556, 7.754], [4.805, 8.678, 14.43], [2.691, 8.242, 7.508], [8.355, 8.876, 6.573], [4.831, 10.38, 5.902], [0.05, 10.174, 5.793], [5.907, 1.458, 11.024], [6.27, 8.581, 8.141], [0.687, 0.964, 6.53], [2.209, 9.965, 14.059], [1.501, 2.438, 9.594], [10.127, 7.461, 5.39], [2.443, 7.123, 10.851], [0.096, 8.623, 7.806], [5.405, 4.219, 6.168], [5.092, 5.862, 9.994], [1.073, 3.748, 7.358], [0.381, 2.865, 8.513], [3.674, 9.359, 5.324], [9.308, 3.702, 10.83], [3.021, 3.514, 5.495], [8.202, 8.606, 9.851], [0.8, 4.905, 5.035], [2.769, 3.101, 14.793], [6.845, 5.602, 13.16], [2.933, 9.796, 17.952], [0.868, 6.426, 5.602], [4.579, 4.64, 11.02], [1.425, 3.586, 5.783], [3.498, 0.993, 8.125], [4.831, 1.484, 5.428], [4.603, 10.494, 7.495], [7.363, 0.441, 9.222], [6.742, 6.724, 6.411], [9.913, 8.779, 6.343], [4.023, 2.496, 7.727], [3.639, 0.682, 9.718], [3.824, 1.832, 14.629], [8.084, 10.409, 11.68], [8.707, 5.092, 11.337], [6.857, 8.356, 6.655], [3.91, 6.981, 10.141], [3.544, 4.17, 13.731], [9.755, 3.751, 9.264], [6.513, 6.327, 10.596], [1.055, 6.288, 7.221], [3.35, 4.847, 12.165], [7.562, 6.158, 11.844], [1.317, 7.613, 8.111], [8.73, 8.907, 11.36], [0.813, 2.128, 5.38], [2.084, 5.686, 11.562], [2.126, 0.716, 7.272], [4.154, 0.338, 12.322], [2.192, 8.458, 18.57], [6.137, 9.443, 5.659], [8.241, 2.483, 10.914], [1.37, 7.3, 9.664], [4.733, 0.223, 10.85], [0.124, 3.239, 11.676], [1.343, 2.524, 14.426], [5.452, 5.758, 6.782], [7.495, 1.097, 10.717], [3.242, 7.932, 5.99], [4.287, 6.706, 6.175], [5.606, 9.432, 10.433], [4.372, 2.923, 6.184], [5.309, 5.519, 8.388], [1.474, 2.493, 11.214], [6.529, 3.017, 13.773], [4.356, 4.997, 21.508], [2.555, 3.201, 18.125], [2.595, 3.503, 23.108], [4.346, 4.917, 23.594], [6.432, 3.316, 18.424], [9.392, 3.934, 20.83], [4.345, 10.164, 23.607], [6.1, 6.029, 23.314], [6.032, 5.822, 20.901], [9.594, 3.499, 23.112], [0.845, 4.914, 23.594], [2.755, 8.85, 20.875], [3.023, 6.801, 15.474], [2.595, 0.777, 23.311], [9.71, 10.468, 20.733], [4.344, 8.79, 25.079], [6.152, 9.155, 20.811], [7.841, 3.542, 25.066], [4.066, 10.381, 15.315], [4.463, 2.405, 18.225], [9.596, 2.248, 24.696], [2.595, 8.751, 23.124], [4.342, 3.545, 25.065], [0.846, 10.163, 23.607], [6.325, 5.258, 19.09], [2.026, 6.955, 20.69], [5.68, 10.563, 19.389], [6.501, 10.2, 17.484], [0.183, 6.91, 17.11], [7.847, 4.915, 23.597], [0.845, 6.349, 25.125], [7.897, 10.092, 21.436], [4.346, 1.106, 25.124], [6.092, 3.505, 23.11], [6.093, 8.752, 23.124], [0.664, 4.603, 21.476], [7.47, 7.297, 20.928], [0.846, 1.105, 25.126], [0.848, 3.543, 25.064], [0.051, 9.349, 16.14], [2.596, 7.496, 24.703], [0.684, 2.508, 18.256], [7.851, 6.349, 25.127], [9.595, 0.772, 23.316], [6.098, 0.777, 23.313], [4.078, 6.318, 12.84], [8.231, 6.862, 17.578], [9.524, 1.757, 16.398], [1.028, 9.908, 21.37], [9.597, 6.027, 23.309], [9.594, 8.748, 23.122], [4.345, 6.35, 25.123], [4.465, 1.516, 20.165], [7.844, 10.162, 23.609], [6.096, 2.253, 24.694], [2.134, 5.065, 18.848], [2.511, 4.81, 20.897], [7.753, 4.768, 21.478], [2.895, 2.944, 20.197], [2.596, 2.253, 24.693], [4.349, 10.189, 21.488], [2.594, 6.029, 23.309], [9.872, 8.349, 19.543], [4.786, 7.665, 20.678], [0.996, 6.79, 18.855], [7.846, 1.104, 25.129], [9.597, 7.495, 24.703], [0.846, 8.79, 25.079], [6.097, 7.498, 24.705], [7.196, 8.717, 18.996], [7.841, 8.789, 25.08], [5.995, 2.681, 20.282], [10.296, 10.388, 13.516], [4.431, 6.922, 14.516], [0.615, 0.737, 15.324], [4.803, 2.354, 12.77], [10.342, 8.99, 11.455], [5.823, 0.466, 15.798], [1.48, 0.901, 11.635], [9.665, 0.191, 18.708], [9.378, 8.024, 16.236], [7.893, 9.14, 16.497], [9.649, 1.942, 20.544], [9.228, 7.388, 14.668], [8.434, 7.286, 19.298], [4.377, 9.422, 17.243], [2.396, 0.265, 16.719], [8.623, 4.491, 14.986], [2.824, 3.733, 16.262], [2.298, 8.423, 11.829], [6.941, 4.452, 14.787], [1.189, 9.857, 12.542], [2.824, 3.167, 11.757], [7.45, 1.469, 17.989], [6.425, 3.797, 16.431], [9.674, 5.833, 19.669], [8.6, 3.508, 18.82], [9.405, 1.906, 18.148], [5.738, 6.012, 15.372], [8.172, 7.631, 12.174], [2.983, 10.585, 19.369]]}, "run_times": ["melt and quench of 2 cells with the learned potential PET-MAD, 64 runs (173 atoms): 2,756 to 6,761 s each on 4 vCPUs (AMD EPYC, Intel Xeon).", "r²SCAN relaxation, 127 runs (173 atoms): 136 to 1,190 s each on 16 vCPUs (AMD EPYC, Intel Xeon).", "HSE06 single point, 4 runs (173 atoms): 491 to 932 s each on 16 vCPUs (AMD EPYC, Intel Xeon)."]}